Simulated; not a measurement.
{"formula": "MnAl2Se3S", "space_group": "P1", "property": "phonon spectrum", "method": {"name": "harmonic phonons by finite displacements in r²SCAN", "program": "The DFT code for the forces and phonopy 4.13 for the dynamical matrices, with our own scripts for the force constants, their interpolation and the sums", "known_error": "In our tests of r²SCAN on magnetic insulators, mostly with a U, the highest optical frequency at Γ, without any longitudinal shift, was typically 1% from the measured one and at worst 35% (17 crystals), and the entropy, which lacks the spins' part, up to 22% too low (4). Those tests had phonopy's usual interpolation, and not this one, which hasn't been tested against measurement. It's least sure for the softest sound waves, which it can make too stiff or too soft, and so for the displacements, above all in layers, chains or molecules."}, "notes": ["The force constants are from frozen waves at 8 distinct wavevectors, on a superlattice that is at least 11 Å across.", "The LO–TO splitting is from Born charges and ε∞ found by perturbation theory with PBEsol+U, on the crystal as relaxed in PBEsol+U, with a U of 3.9 eV on Mn, so the longitudinal modes and the highest frequency are less sure than the rest.", "The optical frequencies at Γ are without the shift of the longitudinal modes.", "The sums over the modes are given whether or not the crystal survives to each temperature, and leave out anharmonicity, thermal expansion and the spins' part.", "An instability between the calculated wavevectors could be missed, as could a weak one to a uniform strain.", "The Debye temperature is that of a Debye spectrum with the same mean frequency, and can lie far from the usual one, which rests on the sound waves.", "Wavevectors q are in the reciprocal axes of the conventional cell.", "The remaining notes are on the crystal's structure and ground state.", "r²SCAN can choose the wrong magnetic order, or give one to a crystal that really has none."], "caution": "The crystal's structure or ground state is in some doubt; see the notes after the results.", "structure": {"cell": {"a": 5.628, "b": 5.679, "c": 6.631, "alpha": 115.28, "beta": 114.29, "gamma": 90.54}, "sites": [["Mn", "1a", 0, 0, 0], ["Al", "1a", 0.2418, 0.7312, 0.4868], ["Al", "1a", 0.4846, 0.4861, 0.9951], ["Se", "1a", 0.1123, 0.5899, 0.7261], ["Se", "1a", 0.6003, 0.1188, 0.7272], ["Se", "1a", 0.8598, 0.8613, 0.2601], ["S", "1a", 0.3692, 0.389, 0.2463]], "relaxed_in": "r²SCAN", "starting_structure": "a calculated one from the Open Quantum Materials Database"}, "values": {"has_imaginary_modes": false, "highest_frequency_cm-1": 449, "optical_frequencies_at_gamma_cm-1": [81, 90, 108, 130, 134, 144, 168, 197, 210, 219, 245, 281, 327, 338, 364, 373, 409, 414], "highest_longitudinal_frequency_at_gamma_cm-1": 449, "frequencies_at_zone_boundary_cm-1": {"q = (1/2, 0, 1/2)": [47, 65, 78, 88, 94, 111, 114, 131, 143, 165, 198, 210, 219, 228, 287, 328, 337, 362, 393, 418, 438], "q = (0, 1/2, 0)": [48, 66, 78, 87, 96, 105, 111, 132, 151, 163, 188, 208, 223, 232, 285, 328, 359, 362, 381, 412, 440], "q = (0, 1/2, 1/2)": [50, 66, 75, 79, 100, 104, 121, 128, 145, 165, 187, 213, 219, 237, 284, 327, 359, 366, 375, 419, 432], "q = (1/2, 0, 0)": [54, 67, 76, 84, 94, 105, 112, 131, 145, 160, 188, 208, 224, 243, 284, 336, 346, 363, 391, 412, 430], "q = (1/2, 1/2, 0)": [54, 61, 71, 77, 83, 89, 112, 116, 159, 181, 204, 210, 217, 234, 285, 329, 356, 367, 386, 417, 425], "q = (1/2, 1/2, 1/2)": [57, 62, 66, 71, 81, 97, 107, 134, 140, 182, 208, 212, 216, 236, 282, 329, 358, 368, 376, 422, 428], "q = (0, 0, 1/2)": [64, 69, 81, 84, 91, 102, 103, 115, 133, 163, 208, 211, 219, 225, 285, 332, 351, 373, 398, 424, 436]}, "dispersion_cm-1": {"(ζ, 0, 0)": {"ζ = 0": [0, 0, 0, 81, 90, 108, 130, 135, 144, 169, 199, 214, 219, 245, 284, 336, 346, 364, 388, 411, 424], "ζ = 1/8*": [19, 24, 34, 82, 90, 107, 126, 134, 143, 169, 198, 214, 218, 245, 284, 336, 346, 365, 388, 411, 425], "ζ = 1/4*": [36, 46, 63, 81, 91, 105, 119, 132, 141, 167, 196, 212, 219, 245, 284, 337, 346, 365, 389, 411, 428], "ζ = 3/8*": [49, 62, 75, 83, 92, 105, 114, 131, 142, 163, 191, 209, 222, 244, 284, 336, 346, 364, 391, 411, 429], "ζ = 1/2": [54, 67, 76, 84, 94, 105, 112, 131, 145, 160, 188, 208, 224, 243, 284, 336, 346, 363, 391, 412, 430]}, "(0, ζ, 0)": {"ζ = 0": [0, 0, 0, 81, 91, 108, 130, 135, 144, 168, 198, 213, 220, 246, 284, 330, 350, 367, 380, 410, 435], "ζ = 1/8*": [18, 25, 36, 80, 92, 106, 127, 133, 144, 168, 197, 212, 220, 244, 284, 329, 350, 367, 380, 410, 436], "ζ = 1/4*": [34, 46, 66, 78, 94, 103, 120, 132, 144, 168, 194, 211, 222, 239, 285, 329, 353, 366, 381, 411, 437], "ζ = 3/8*": [45, 62, 74, 85, 94, 104, 115, 131, 145, 166, 191, 209, 223, 234, 285, 328, 357, 364, 381, 412, 439], "ζ = 1/2": [48, 66, 78, 87, 96, 105, 111, 132, 151, 163, 188, 208, 223, 232, 285, 328, 359, 362, 381, 412, 440]}, "(0, 0, ζ)": {"ζ = 0": [0, 0, 0, 81, 90, 108, 130, 135, 144, 170, 198, 210, 222, 247, 283, 338, 353, 364, 374, 410, 432], "ζ = 1/8*": [22, 22, 32, 81, 90, 106, 127, 133, 141, 170, 200, 210, 221, 243, 284, 337, 352, 366, 378, 412, 433], "ζ = 1/4*": [42, 43, 60, 82, 89, 101, 119, 128, 136, 169, 205, 211, 219, 236, 285, 334, 351, 370, 386, 417, 434], "ζ = 3/8*": [58, 61, 77, 85, 89, 100, 110, 120, 133, 166, 208, 211, 217, 229, 286, 333, 351, 372, 395, 422, 435], "ζ = 1/2": [64, 69, 81, 84, 91, 102, 103, 115, 133, 163, 208, 211, 219, 225, 285, 332, 351, 373, 398, 424, 436]}}, "density_of_states": {"bin_width_cm-1": 25, "percent_of_modes": [0, 2, 10, 12, 10, 7, 5, 4, 11, 5, 0, 5, 0, 7, 8, 5, 5, 4]}, "mean_frequency_cm-1": 211, "mean_frequency_by_element_cm-1": {"Mn": 160, "Al": 316, "Se": 146, "S": 249}, "debye_temperature_of_the_mean_frequency_K": 406, "widest_gap_cm-1": 38, "branch_groups": [{"branches": 14, "range_cm-1": [0, 248], "kinetic_energy_percent": {"Se": 59, "Mn": 20, "S": 12, "Al": 10}}, {"branches": 1, "range_cm-1": [281, 288], "kinetic_energy_percent": {"S": 58, "Mn": 24}}, {"branches": 4, "range_cm-1": [326, 399], "kinetic_energy_percent": {"Al": 80, "Se": 17}}, {"branches": 2, "range_cm-1": [409, 449], "kinetic_energy_percent": {"Al": 63, "S": 35}}], "zero_point_energy_meV_per_atom": 39.3, "vibrational_free_energy_meV_per_atom": {"50 K": 39, "100 K": 35, "200 K": 18, "298 K": -10, "600 K": -135, "1000 K": -359}, "vibrational_entropy_J_per_K_mol_atoms": {"50 K": 3.7, "100 K": 10.6, "200 K": 22.3, "298 K": 30.9, "600 K": 47.3, "1000 K": 59.8}, "isochoric_heat_capacity_J_per_K_mol_atoms": {"50 K": 6.8, "100 K": 13.4, "200 K": 20.0, "298 K": 22.4, "600 K": 24.3, "1000 K": 24.7}, "isochoric_specific_heat_at_298_K_J_per_g_K": 0.415, "mean_on_site_force_constant_N_per_m": {"Mn": 101, "Al": 179, "Se": 134, "S": 144}, "rms_displacement_along_one_axis_at_298_K_Å": {"Mn": 0.118, "Al": 0.103, "Se": 0.106, "S": 0.107}, "rms_displacement_along_one_axis_at_0_K_Å": {"Mn": 0.051, "Al": 0.053, "Se": 0.045, "S": 0.054}, "rms_displacement_by_axis_at_298_K_Å": {"Mn": {"a": 0.113, "b": 0.111, "c": 0.123}, "Al": {"a": 0.104, "b": 0.104, "c": 0.101}, "Se": {"a": 0.105, "b": 0.107, "c": 0.109}, "S": {"a": 0.109, "b": 0.105, "c": 0.1}}}, "ground_state": {"method": "r²SCAN", "program": "dft", "energy_above_hull_meV_per_atom": 3, "magnetic_order": "antiferromagnetic"}, "notes_on_the_results": {"notes": ["For the interpolation, each force constant, apart from the dipoles' part, which is summed by Ewald's method, is shared among its pair's periodic images, with weights that fall as the seventh power of their distance, and the shares are then adjusted to meet Born and Huang's conditions of rotational invariance and zero stress. That leaves the modes at the superlattice's own wavevectors as they were calculated.", "The zone's boundary is listed only where a wave doubles the cell. The softest mode there has 67% of its kinetic energy on Se, 18% on Mn and 13% on Al.", "The forces are those of its calculated antiferromagnetic order at 0 K.", "The dispersion's lines are in the reciprocal axes of the conventional cell, and run from Γ up to the wave that doubles the primitive cell. A point with * is interpolated, which is least sure for the lowest branches, and can make a real mode imaginary, or an imaginary one real. At ζ = 0 the longitudinal modes have their shift for that direction.", "The remaining notes are on the crystal's structure and ground state.", "Without a U, the gap in r²SCAN of a compound with moments on an open d shell can be several times too narrow."]}, "run_times": {"this_property": ["r²SCAN single point, 190 runs (spin-polarised): from 10 s (14 atoms, 48 k-points) to 48 s (28 atoms, 24 k-points) on 16 vCPUs, summing to 60 min.", "PBEsol+U single point (14 atoms, 32 k-points, spin-polarised): 13 s on 4 vCPUs (AMD EPYC).", "PBEsol+U single point (14 atoms, 140 k-points, spin-polarised): 19 s on 16 vCPUs (AMD EPYC).", "PBEsol+U relaxation (14 atoms, 32 k-points, spin-polarised, 6 steps): 15 s on 16 vCPUs (AMD EPYC).", "PBEsol+U single point with band energies, 3 runs (14 atoms, 140 k-points, spin-polarised): from 19 s (bands at 15 k-points) to 39 s (bands at 130 k-points) on 16 vCPUs (AMD EPYC), summing to 85 s.", "PBEsol+U DFPT permittivity and Born charges with their ground state (14 atoms, 60 k-points, further k-points of its own for the field's response, spin-polarised): 87 s on 16 vCPUs (AMD EPYC).", "phonopy, phonon spectrum and thermal properties from given force constants (7 atoms): 2 s on 4 vCPUs (AMD EPYC).", "phonopy, phonon spectrum and thermal properties from given force constants (7 atoms): 15 s on 1 vCPU (Intel Xeon).", "phonopy, phonon density of states from given force constants (7 atoms): 6 s on 1 vCPU (Intel Xeon).", "phonopy, phonon dispersion from given force constants (7 atoms): 1 s on 1 vCPU (Intel Xeon).", "Together these used 17 vCPU-hours."]}}